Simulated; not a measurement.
{"formula": "La5Si3", "space_group": "I4/mcm", "property": "Raman spectrum", "method": {"name": "harmonic modes at Γ, from force constants by displacements in r²SCAN", "program": "The DFT code, with our own scripts for the modes and their symmetries", "known_error": "In our tests on 8 metals, half of 23 measured Raman lines were met within 2.1%, but three were 13 to 15% off."}, "notes": ["Only a few kinds of bond are examined in naming a mode's motion, so it may also stretch others.", "The lines' areas aren't calculated.", "Scattering by magnons is left out.", "The k-points can move a metal's low modes far: in our tests a denser mesh raised one by half in one metal, and made a large imaginary one real in another.", "The remaining notes are on the crystal's structure and ground state.", "r²SCAN can give a metal moments that are too large, or that the real one lacks, and can choose the wrong order."], "caution": "Some of these results are doubtful; see the notes after them.", "structure": {"cell": {"a": 8.035, "c": 14.037}, "sites": [["La", "4c", 0, 0, 0], ["La", "16l", 0.1789, 0.6789, 0.1471], ["Si", "4a", 0, 0, 0.25], ["Si", "8h", 0.3887, 0.8887, 0]], "relaxed_in": "r²SCAN", "starting_structure": "a measured one from the Crystallography Open Database"}, "values": {"lines_allowed_by_symmetry": 13, "strongest_line_cm-1": null, "strongest_line_percent_of_area": null, "strongest_line_efficiency_1e-9_per_cm_per_sr": null, "total_efficiency_1e-9_per_cm_per_sr": null, "lines": [{"frequency_cm-1": 75, "symmetry": "B1g", "kinetic_energy_and_motion": "La 100%"}, {"frequency_cm-1": 78, "symmetry": "Eg", "kinetic_energy_and_motion": "La 100%"}, {"frequency_cm-1": 83, "symmetry": "Eg", "kinetic_energy_and_motion": "La 98%"}, {"frequency_cm-1": 84, "symmetry": "B2g", "kinetic_energy_and_motion": "La 99%"}, {"frequency_cm-1": 90, "symmetry": "A1g", "kinetic_energy_and_motion": "La 99%"}, {"frequency_cm-1": 102, "symmetry": "Eg", "kinetic_energy_and_motion": "La 99%"}, {"frequency_cm-1": 113, "symmetry": "B2g", "kinetic_energy_and_motion": "La 99%"}, {"frequency_cm-1": 121, "symmetry": "A1g", "kinetic_energy_and_motion": "La 100%"}, {"frequency_cm-1": 204, "symmetry": "Eg", "kinetic_energy_and_motion": "Si 99%; stretches La–Si"}, {"frequency_cm-1": 224, "symmetry": "Eg", "kinetic_energy_and_motion": "Si 98%; turns Si₂ groups"}, {"frequency_cm-1": 227, "symmetry": "B1g", "kinetic_energy_and_motion": "Si 100%; turns Si₂ groups"}, {"frequency_cm-1": 270, "symmetry": "A1g", "kinetic_energy_and_motion": "Si 99%; stretches Si–Si"}, {"frequency_cm-1": 285, "symmetry": "B2g", "kinetic_energy_and_motion": "Si 99%; stretches Si–Si"}], "optical_modes_by_where_symmetry_allows_them": {"Raman": "3A1g + 2B1g + 3B2g + 5Eg", "infrared": "4A2u + 7Eu", "neither Raman nor infrared": "2A1u + 3A2g + 3B1u + B2u"}}, "ground_state": {"method": "r²SCAN", "program": "dft", "energy_above_hull_meV_per_atom": 0, "magnetic_order": "ferromagnetic"}, "notes_on_the_results": {"notes": ["In r²SCAN the crystal has no gap, so any laser would be in resonance.", "Its harmonic spectrum, by frozen waves, isn't settled, since shifts of the atoms by about 0.003 Å changed the energy or the moments by more than harmonic forces allow. So its stability isn't known, and the same may have spoilt the numbers here.", "The remaining notes are on the crystal's structure and ground state.", "Learned potentials relaxed some other structures of this formula and put them higher, and DFT didn't calculate them, so one may still be lower."]}, "run_times": {"this_property": ["r²SCAN finite-difference Γ-point phonons with their ground state (16 atoms, 200 k-points, spin-polarised): 14 min on 16 vCPUs (AMD EPYC)."]}}